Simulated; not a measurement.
{"molecule": "Cr(CO)5(NCMe)", "what": "How (acetonitrile)pentacarbonylchromium ionises, takes up an electron and breaks into ions, in the gas", "formula": "C7H3CrNO5", "ligands": {"CO": "carbonyl", "NCMe": "acetonitrile"}, "about": "Each species is calculated as one molecule in vacuum, in its lowest form found. Molecules are chosen to fill series, and some have never been made.", "series": ["The ions of Cr(CO)5L (L neutral), in the gas", "Ions by the loss of CO from Cr(CO)5L (L neutral), in the gas", "Ions by the loss of L from Cr(CO)5L (L neutral), in the gas"], "method": {"program": "PySCF 2.15.1, with density fitting. Our own code converges most of its orbitals, by direct minimisation, moves the atoms, and does some of its sums in a faster order.", "structures": "Relaxed in ωB97X-D3(BJ) and def2-TZVP (def2-SVP on C and H past 12 atoms), with core potentials beyond Kr, and with diffuse s and p functions for an anion. Differences of its forces gave the harmonic vibrations. Hirshfeld's charges and spins rest on spherical, spin-restricted Hartree–Fock atoms in their ground configurations, with fractional fillings.", "search": "A neutral's shapes, conformers and spins were searched with the learned potential OrbMol-v2, and then with DFT. Each ion was relaxed in its likely spins, first in def2-SVP, from the neutral's structure, from forms that the potential proposed and, with up to 8 atoms, from stretched and bent ones. It's the lowest form that any start reached, even if its bonds changed. Other isomers weren't searched for, and may lie lower. Anions were also given a start with an acetonitrile bound side-on. For Cr(CO)4(NCMe)⁻, a low form with other bonds that the search had passed over was then tried in ωB97M-V. DFT then also relaxed Cr(CO)5(NCMe)⁻ and Cr(CO)4(NCMe)⁻ from the potential's forms with an acetonitrile split into CH3 and CN on the metal. DFT then also relaxed Cr(CO)5(NCMe)⁻ and Cr(CO)4(NCMe)⁻ from the potential's forms with CN on the metal, and the acetonitrile's CH3 on a CO. No neutral had such a start, so an affinity to one of those forms includes the energy of its change of bonds. Whatever its spin, such a further form is given only if, with the shared terms, it's over 0.05 eV below the first in ωB97M-V, and below it in another functional too.", "energies": "Differences of single points on those structures, with all electrons and scalar relativity (X2C), in x2c-TZVPPall with diffuse s, p and d functions (on H, x2c-TZVPall with a diffuse s). Each electronic state is the lowest found in ωB97X-D3(BJ), and the other methods start from it. Open shells are unrestricted, and so is a singlet where that was found to lower it. The main method is ωB97M-V, whose VV10 term is added after convergence, and B2GP-PLYP is a double hybrid. Each species has the spin that is lowest in ωB97M-V, unless all three other functionals put another lower. PBE0, and r²SCAN more so, tend to spread a hole or an extra electron too widely, which makes such ions too stable. An anion counts only if it holds its electron, in ωB97M-V and at its own structure, since the energy of one that doesn't depends on the basis.", "shared_terms": "Every method's value includes the same spin–orbit shift, from two-component X2C with Boettger's screening, in a split-valence basis, with 30% exact and 70% non-collinear Slater exchange, whose spin part is scaled where a transition metal's spin would otherwise change. In tests that scaling itself lowered a state by up to 0.14 eV (2% of an ionisation energy), and which states had it isn't recorded. The shift can also miss much of a degenerate level's lowering, which matters most in small radicals of heavy metals. Adiabatic values and thresholds are for 0 K, with the same unscaled zero-point energies. Vertical ones have none. An affinity is positive where the anion lies below the neutral.", "neutrals_whose_search_was_refined_in_PBE0-D3(BJ)_in_dft": ["Cr(CO)5(NCMe)", "Cr(CO)4(NCMe)", "CO", "Cr(CO)5", "MeCN"]}, "checks_against_measurements": ["On 24 measured vertical ionisation energies of transition metals' compounds (d⁰ and d¹⁰ halides and oxides, metallocenes and two carbonyls), ωB97M-V is off by a mean of 0.22 eV (2.3%), which passes the limit of 5% that was set beforehand, as do its trends. It had no case like this one, so this counts as unchecked.", "On 23 measured adiabatic ionisation energies of transition metals' compounds (small oxides, carbonyls, Cp compounds and three monofluorides), ωB97M-V is off by a mean of 0.22 eV (2.9%), which passes the limit of 5% that was set beforehand, as do its trends. It had no case like this one, so this counts as unchecked.", "On 36 measured adiabatic electron affinities of transition metals' compounds (mostly oxides and carbonyls, with only two halides), ωB97M-V is off by a mean of 0.20 eV (9.8%), which passes the limit of 12% that was set beforehand, as do its trends. It had no case like this one, so this counts as unchecked.", "On 14 measured vertical detachment energies (two thirds of them of metal halides' closed-shell anions), ωB97M-V is off by a mean of 0.13 eV (2.7%), but that is too few to judge. It gave no value for 1 more. Its mean signed error is -2.0%, and its largest is 0.22 eV. Its differences between related molecules are 17% off, and 5 of the 5 that are clearly not zero have the right sign. The other methods' mean errors are PBE0-D3(BJ) 11.1% on 14, r²SCAN-D4 15.0% on 14, B2GP-PLYP-D3(BJ) 5.4% on 14, CCSD(T) 1.2% on 14.", "On 16 measured thresholds of dissociative ionisation (of halomethanes, three hydrides and three carbonyls), ωB97M-V is off by a mean of 0.25 eV (2.1%), which passes the limit of 3% that was set beforehand, as do its trends. It had no case like this one, so this counts as unchecked.", "Vertical affinities and the other thresholds have no check of their own."], "check_of_the_search": "120 of these molecules, of up to 25 atoms, were drawn at random and calculated again from other starts, with twice the search. Of 63 main-group ones, 59 kept their ionisation energies and adiabatic affinity within 0.05 eV (about 0.5% of an ionisation energy), and in 1 a value changed by over 0.2 eV or only one search found the ion. Of 57 with a transition metal, 54 kept their ionisation energies and adiabatic affinity within 0.05 eV (about 0.5% of an ionisation energy), and in none a value changed by over 0.2 eV or only one search found the ion.", "check_in_a_second_code": "Psi4 1.11 repeated ωB97M-V's single points for 56 small molecules drawn at random, from its own first guess and with no search for the electronic state. Of 99 adiabatic ionisation energies and affinities, 88 agree within 0.02 eV (about 0.2% of an ionisation energy, or 1% of an affinity), and 9 differ by over 0.1 eV. In 8 of those Psi4's total energies are the higher, as they would be if it stopped in a higher state. The median difference is 0.3 meV. ", "doubts": ["Some of these results are doubtful; see the notes after them."], "ionisation": {"vertical_ionisation_energy": {"eV": {"ωB97M-V": 7.04, "PBE0-D3(BJ)": 7.35, "r²SCAN-D4": 7.58, "B2GP-PLYP-D3(BJ)": 8.24}, "agreement": "They agree on its sign, and span 1.20 eV (17% of ωB97M-V's).", "of_which_eV": {"spin–orbit": 0.0}}, "adiabatic_ionisation_energy": {"eV": {"ωB97M-V": 6.6, "PBE0-D3(BJ)": 7.09, "r²SCAN-D4": 7.43, "B2GP-PLYP-D3(BJ)": 8.14}, "agreement": "They agree on its sign, and span 1.54 eV (23% of ωB97M-V's).", "of_which_eV": {"zero-point": -0.05, "spin–orbit": 0.0}}, "the_ion's_relaxation_from_the_neutral's_structure_in_ωB97M-V_eV": -0.39, "the_orbital_that_is_emptied_in_ωB97M-V": {"percent_on": {"Cr 3d": 69, "O 2p": 15, "C 2p": 13}, "rms_radius_Å": 1.7, "without_that_electron_it_is_a": "doublet"}}, "attachment": {"adiabatic_electron_affinity": {"the_ion_is": "loosely held pieces", "eV": {"ωB97M-V": 1.04, "PBE0-D3(BJ)": 1.27, "r²SCAN-D4": 1.42, "B2GP-PLYP-D3(BJ)": 0.59}, "agreement": "They agree on its sign, and span 0.83 eV (80% of ωB97M-V's).", "of_which_eV": {"zero-point": 0.08, "spin–orbit": 0.0}}, "anion's_vertical_detachment_energy": {"the_ion_is": "loosely held pieces", "eV": {"ωB97M-V": 2.62, "PBE0-D3(BJ)": 2.88, "r²SCAN-D4": 3.0, "B2GP-PLYP-D3(BJ)": 2.41}, "agreement": "They agree on its sign, and span 0.59 eV (23% of ωB97M-V's).", "of_which_eV": {"spin–orbit": 0.0}}, "the_extra_electron's_orbital_in_the_relaxed_anion_in_ωB97M-V": {"percent_on": {"C 2p": 40, "Cr 3d": 30, "O 2p": 19, "beyond the free atoms' filled and partly filled shells": 5}, "rms_radius_Å": 2.0, "without_that_electron_it_is_a": "singlet"}, "notes": ["At the neutral's structure, Cr(CO)5(NCMe)⁻ isn't bound in these calculations, so no vertical affinity is given.", "Cr(CO)5(NCMe)⁻ has 1 stretched or broken Cr–N bond (6.55 Å). Without the long bond, its pieces are C5CrO5 (Hirshfeld charge -0.95) and C2H3N (Hirshfeld charge -0.05).", "A spectrum is unlikely to show the adiabatic value, since that form is so unlike the neutral, and a barrier may lie between them.", "In the search's def2-SVP, the lowest form with the neutral's bonds is a doublet 1.2 eV higher, which may not be a minimum.", "With its dipole of 7.8 D in ωB97M-V, the neutral probably does hold an electron at its own structure, in a diffuse orbital, by up to a few tenths of an eV."]}, "breaking": {"a_threshold_is": "The least energy that an electron has to bring, for two parts at rest in their lowest forms. An ion can appear later than that, since no barrier or rate of breaking is calculated, and attachment happens only at the molecule's resonances, which aren't calculated either. A negative threshold means that the step gives out energy. To break a bond into neutrals or an ion pair, an electron usually has to excite the molecule first, which can take several eV more than the energy given. Only the breaks that are listed were calculated, and another, such as one within a ligand or the loss of H2 or HX, may need less.", "breaks": [{"parts": [{"species": "Cr(CO)4(NCMe)", "name": "(acetonitrile)tetracarbonylchromium", "spins": {"Cr(CO)4(NCMe)": "singlet", "Cr(CO)4(NCMe)⁺": "quartet", "Cr(CO)4(NCMe)⁻": "doublet"}, "in_ωB97M-V_eV": {"adiabatic ionisation energy": 6.2, "adiabatic electron affinity, to Cr(CO)4(NCMe)⁻ (rearranged)": 1.83}, "notes": ["Cr(CO)4(NCMe)⁻ has 1 stretched or broken Cr–N bond (3.24 Å), 1 stretched or broken C–C bond (3.20 Å) and 2 new Cr–C contacts at a bonding distance (2.07, 2.17 Å).", "In ωB97M-V a doublet form of Cr(CO)4(NCMe)⁻ with no acetonitrile split lies 0.72 eV higher at 0 K, and gives an affinity of 1.11 eV."]}, {"species": "CO", "name": "carbon monoxide", "spins": {"CO": "singlet", "CO⁺": "doublet"}, "in_ωB97M-V_eV": {"adiabatic ionisation energy": 14.21}, "notes": ["No form of CO⁻ was found that holds its electron and lies less than 1 eV above CO, in ωB97X-D3(BJ) and without zero-point energy."]}], "thresholds": [{"bond dissociation energy at 0 K": "Cr(CO)5(NCMe) → Cr(CO)4(NCMe) + CO", "eV": {"ωB97M-V": 1.45, "PBE0-D3(BJ)": 1.67, "r²SCAN-D4": 1.73, "B2GP-PLYP-D3(BJ)": 1.73}, "agreement": "They agree on its sign, and span 0.28 eV (19% of ωB97M-V's).", "of_which_eV": {"zero-point": -0.11, "spin–orbit": 0.0}}, {"dissociative ionisation": "e⁻ + Cr(CO)5(NCMe) → Cr(CO)4(NCMe)⁺ + CO + 2 e⁻", "eV": {"ωB97M-V": 7.65, "PBE0-D3(BJ)": 8.35, "r²SCAN-D4": 8.99, "B2GP-PLYP-D3(BJ)": 9.9}, "agreement": "They agree on its sign, and span 2.25 eV (29% of ωB97M-V's).", "of_which_eV": {"zero-point": -0.19, "spin–orbit": 0.0}, "dissociation_energy_of_Cr(CO)5(NCMe)⁺_into_these_in_ωB97M-V_eV": 1.05}, {"dissociative ionisation": "e⁻ + Cr(CO)5(NCMe) → Cr(CO)4(NCMe) + CO⁺ + 2 e⁻", "eV": {"ωB97M-V": 15.66, "PBE0-D3(BJ)": 15.65, "r²SCAN-D4": 15.56, "B2GP-PLYP-D3(BJ)": 15.76}, "agreement": "They agree on its sign, and span 0.20 eV (1% of ωB97M-V's).", "of_which_eV": {"zero-point": -0.1, "spin–orbit": 0.0}, "dissociation_energy_of_Cr(CO)5(NCMe)⁺_into_these_in_ωB97M-V_eV": 9.06}, {"dissociative attachment": "e⁻ + Cr(CO)5(NCMe) → Cr(CO)4(NCMe)⁻ (rearranged) + CO", "eV": {"ωB97M-V": -0.38, "PBE0-D3(BJ)": 0.05, "r²SCAN-D4": 0.07, "B2GP-PLYP-D3(BJ)": 1.31}, "agreement": "They disagree on its sign, and span 1.69 eV (445% of ωB97M-V's).", "of_which_eV": {"zero-point": -0.23, "spin–orbit": 0.0}, "dissociation_energy_of_Cr(CO)5(NCMe)⁻_into_these_in_ωB97M-V_eV": 0.67}, {"ion pair": "e⁻ + Cr(CO)5(NCMe) → Cr(CO)4(NCMe)⁻ (rearranged) + CO⁺ + e⁻", "eV": {"ωB97M-V": 13.84, "PBE0-D3(BJ)": 14.03, "r²SCAN-D4": 13.9, "B2GP-PLYP-D3(BJ)": 15.33}, "agreement": "They agree on its sign, and span 1.49 eV (11% of ωB97M-V's).", "of_which_eV": {"zero-point": -0.23, "spin–orbit": 0.0}}]}, {"parts": [{"species": "Cr(CO)5", "name": "pentacarbonylchromium", "spins": {"Cr(CO)5": "singlet", "Cr(CO)5⁺": "doublet", "Cr(CO)5⁻": "doublet"}, "in_ωB97M-V_eV": {"adiabatic ionisation energy": 7.45, "adiabatic electron affinity": 1.89}}, {"species": "MeCN", "name": "acetonitrile", "spins": {"MeCN": "singlet", "MeCN⁺": "doublet"}, "in_ωB97M-V_eV": {"adiabatic ionisation energy": 11.86}, "notes": ["No form of MeCN⁻ was found that holds its electron and lies less than 1 eV above MeCN, in ωB97X-D3(BJ) and without zero-point energy."]}], "thresholds": [{"bond dissociation energy at 0 K": "Cr(CO)5(NCMe) → Cr(CO)5 + MeCN", "eV": {"ωB97M-V": 1.21, "PBE0-D3(BJ)": 1.33, "r²SCAN-D4": 1.39, "B2GP-PLYP-D3(BJ)": 1.56}, "agreement": "They agree on its sign, and span 0.35 eV (29% of ωB97M-V's).", "of_which_eV": {"zero-point": -0.07, "spin–orbit": 0.0}}, {"dissociative ionisation": "e⁻ + Cr(CO)5(NCMe) → Cr(CO)5⁺ + MeCN + 2 e⁻", "eV": {"ωB97M-V": 8.66, "PBE0-D3(BJ)": 9.31, "r²SCAN-D4": 9.76, "B2GP-PLYP-D3(BJ)": 10.42}, "agreement": "They agree on its sign, and span 1.76 eV (20% of ωB97M-V's).", "of_which_eV": {"zero-point": -0.12, "spin–orbit": 0.0}, "dissociation_energy_of_Cr(CO)5(NCMe)⁺_into_these_in_ωB97M-V_eV": 2.06}, {"dissociative ionisation": "e⁻ + Cr(CO)5(NCMe) → Cr(CO)5 + MeCN⁺ + 2 e⁻", "eV": {"ωB97M-V": 13.07, "PBE0-D3(BJ)": 13.12, "r²SCAN-D4": 13.07, "B2GP-PLYP-D3(BJ)": 13.62}, "agreement": "They agree on its sign, and span 0.55 eV (4% of ωB97M-V's).", "of_which_eV": {"zero-point": -0.21, "spin–orbit": 0.0}, "dissociation_energy_of_Cr(CO)5(NCMe)⁺_into_these_in_ωB97M-V_eV": 6.47}, {"dissociative attachment": "e⁻ + Cr(CO)5(NCMe) → Cr(CO)5⁻ + MeCN", "eV": {"ωB97M-V": -0.68, "PBE0-D3(BJ)": -0.88, "r²SCAN-D4": -1.03, "B2GP-PLYP-D3(BJ)": -0.24}, "agreement": "They agree on its sign, and span 0.79 eV (116% of ωB97M-V's).", "of_which_eV": {"zero-point": -0.09, "spin–orbit": 0.0}, "dissociation_energy_of_Cr(CO)5(NCMe)⁻_into_these_in_ωB97M-V_eV": 0.37}, {"ion pair": "e⁻ + Cr(CO)5(NCMe) → Cr(CO)5⁻ + MeCN⁺ + e⁻", "eV": {"ωB97M-V": 11.19, "PBE0-D3(BJ)": 10.9, "r²SCAN-D4": 10.65, "B2GP-PLYP-D3(BJ)": 11.83}, "agreement": "They agree on its sign, and span 1.18 eV (11% of ωB97M-V's).", "of_which_eV": {"zero-point": -0.23, "spin–orbit": 0.0}}]}], "notes": ["In ωB97M-V the lowest dissociative ionisation here is e⁻ + Cr(CO)5(NCMe) → Cr(CO)4(NCMe)⁺ + CO + 2 e⁻, at 7.65 eV. It's the lowest in the other methods too.", "In ωB97M-V the lowest dissociative attachment here is e⁻ + Cr(CO)5(NCMe) → Cr(CO)5⁻ + MeCN, at -0.68 eV. It's the lowest in the other methods too."]}, "structures": [{"species": "Cr(CO)5(NCMe)", "spin": "singlet", "in_ωB97X-D3(BJ)": {"parts": [{"part": "Cr", "count": 1, "Hirshfeld_charge_e": 0.2}, {"part": "CO", "count": 4, "distances_Å": {"Cr–C": 1.907}, "Hirshfeld_charge_e": -0.06}, {"part": "CO", "count": 1, "distances_Å": {"Cr–C": 1.86}, "Hirshfeld_charge_e": -0.12}, {"part": "NCMe", "count": 1, "distances_Å": {"Cr–N": 2.067}, "Hirshfeld_charge_e": 0.17}], "angles_degrees": {"C–Cr–C": [90, 180], "C–Cr–N": [90, 180]}, "zero_point_energy_eV": 2.469, "atoms_Å": "Cr 0.000 0.000 0.000; C -1.754 -0.159 0.731; O -2.818 -0.245 1.143; C -0.720 0.654 -1.586; O -1.163 1.057 -2.567; C -0.126 -1.778 -0.680; O -0.216 -2.831 -1.116; C 1.753 0.160 -0.733; O 2.792 0.267 -1.200; C 0.121 1.780 0.675; O 0.180 2.858 1.052; C 1.815 -1.636 3.986; C 1.247 -1.126 2.739; N 0.802 -0.725 1.762; H 2.662 -1.006 4.293; H 2.165 -2.667 3.840; H 1.050 -1.622 4.775"}}, {"species": "Cr(CO)5(NCMe)⁺", "spin": "doublet", "⟨S²⟩_in_ωB97M-V": 0.76, "spins_relaxed": ["doublet", "quartet"], "starts_relaxed": {"by the learned potential": 52, "by DFT": 4}, "in_ωB97X-D3(BJ)": {"parts": [{"part": "Cr", "count": 1, "Hirshfeld_charge_e": 0.3, "Hirshfeld_spin": 0.88}, {"part": "CO", "count": 4, "distances_Å": {"Cr–C": 1.979}, "Hirshfeld_charge_e": 0.08, "Hirshfeld_spin": 0.01}, {"part": "CO", "count": 1, "distances_Å": {"Cr–C": 1.982}, "Hirshfeld_charge_e": 0.1, "Hirshfeld_spin": 0.05}, {"part": "NCMe", "count": 1, "distances_Å": {"Cr–N": 2.06}, "Hirshfeld_charge_e": 0.27, "Hirshfeld_spin": 0.03}], "angles_degrees": {"C–Cr–C": [85, 91, 95, 179], "C–Cr–N": [89, 180]}, "zero_point_energy_eV": 2.416, "atoms_Å": "Cr 0.000 0.000 0.000; C -1.800 -0.040 0.822; O -2.823 -0.048 1.301; C -0.758 0.707 -1.690; O -1.187 1.110 -2.653; C -0.100 -1.848 -0.699; O -0.137 -2.904 -1.100; C 1.818 0.021 -0.781; O 2.856 0.014 -1.228; C 0.119 1.831 0.740; O 0.173 2.872 1.175; C 1.787 -1.654 3.978; C 1.229 -1.139 2.734; N 0.790 -0.733 1.756; H 2.637 -1.025 4.282; H 2.133 -2.687 3.827; H 1.018 -1.633 4.763"}}, {"species": "Cr(CO)5(NCMe)⁻", "spin": "doublet", "⟨S²⟩_in_ωB97M-V": 0.76, "spins_relaxed": ["doublet", "quartet"], "starts_relaxed": {"by the learned potential": 40, "by DFT": 10}, "in_ωB97X-D3(BJ)": {"parts": [{"part": "Cr", "count": 1, "Hirshfeld_charge_e": 0.13, "Hirshfeld_spin": 0.32}, {"part": "CO", "count": 2, "distances_Å": {"Cr–C": 1.869}, "Hirshfeld_charge_e": -0.22, "Hirshfeld_spin": 0.16}, {"part": "CO", "count": 1, "distances_Å": {"Cr–C": 1.816}, "Hirshfeld_charge_e": -0.25, "Hirshfeld_spin": -0.01}, {"part": "CO", "count": 2, "distances_Å": {"Cr–C": 1.883}, "Hirshfeld_charge_e": -0.2, "Hirshfeld_spin": 0.17}, {"part": "NCMe", "count": 1, "distances_Å": {"Cr–N": 6.555}, "Hirshfeld_charge_e": -0.05, "Hirshfeld_spin": 0.04}], "angles_degrees": {"C–Cr–C": [89, 90, 95, 96, 168, 169], "C–Cr–N": [63, 107, 148]}, "zero_point_energy_eV": 2.393, "atoms_Å": "Cr 0.000 0.000 0.000; C -1.154 -0.671 1.308; O -1.872 -1.071 2.130; C -1.212 1.144 -0.722; O -1.989 1.879 -1.179; C -0.429 -1.465 -1.103; O -0.713 -2.356 -1.786; C 1.407 0.458 -1.165; O 2.258 0.760 -1.890; C 0.666 1.215 1.254; O 1.066 1.968 2.043; C 1.288 -1.135 3.706; C 2.112 -1.886 4.656; N 2.758 -2.475 5.407; H 1.449 -0.056 3.833; H 0.225 -1.360 3.863; H 1.543 -1.398 2.669"}}], "notes_on_the_results": {"doubts": ["ωB97M-V lies 0.71 eV outside the other functionals' range for e⁻ + Cr(CO)5(NCMe) → Cr(CO)4(NCMe)⁺ + CO + 2 e⁻ (and over 0.3 eV for the vertical ionisation energy, the adiabatic ionisation energy and 2 more thresholds), so the main value is unsure. In smaller compounds of transition metals where it did so, CCSD(T) usually lay towards the others.", "The double hybrid lies 1.30 eV outside the other functionals' range for e⁻ + Cr(CO)5(NCMe) → Cr(CO)4(NCMe)⁻ (rearranged) + CO⁺ + e⁻ (and over 0.6 eV for the vertical ionisation energy, the adiabatic ionisation energy and 4 more thresholds). Either side may be wrong, as where one determinant describes a species badly.", "In the reference determinant of B2GP-PLYP-D3(BJ), Cr(CO)5(NCMe)⁻ is a mixture of spins (⟨S²⟩ is 1.07, against 0.75 for a pure doublet), which makes B2GP-PLYP-D3(BJ) less sure.", "The methods disagree on the spin of Cr(CO)4(NCMe)⁺: the doublet is lower in r²SCAN-D4 and B2GP-PLYP-D3(BJ), by up to 0.29 eV. The relaxed Cr(CO)4(NCMe)⁺ is taken as the quartet in every method.", "In the reference determinant of B2GP-PLYP-D3(BJ), Cr(CO)4(NCMe)⁺ is a mixture of spins (⟨S²⟩ is 4.08, against 3.75 for a pure quartet), which makes B2GP-PLYP-D3(BJ) less sure.", "The methods disagree on the form of Cr(CO)4(NCMe)⁻: another is lower in B2GP-PLYP-D3(BJ), by up to 0.33 eV.", "In the reference determinant of B2GP-PLYP-D3(BJ), Cr(CO)4(NCMe)⁻ is a mixture of spins (⟨S²⟩ is 1.18, against 0.75 for a pure doublet), which makes B2GP-PLYP-D3(BJ) less sure.", "The methods disagree on the spin of Cr(CO)5⁺: the quartet is lower in ωB97M-V, by up to 0.03 eV. The relaxed Cr(CO)5⁺ is taken as the doublet in every method.", "In the reference determinant of B2GP-PLYP-D3(BJ), Cr(CO)5⁻ is a mixture of spins (⟨S²⟩ is 1.06, against 0.75 for a pure doublet), which makes B2GP-PLYP-D3(BJ) less sure."]}, "run_times": ["ωB97X-D3(BJ) relaxations of a neutral species, with its vibrations, and its single points in four functionals and with spin–orbit coupling, and its ions at that structure, its Hartree–Fock orbitals and its dipole in small fields, in PySCF, 2 runs (15 to 17 atoms): 1,162 to 1,258 s each on 16 vCPUs (AMD EPYC, Intel Xeon).", "search over the ions' shapes, conformers and spins, with the learned potential OrbMol-v2, 4 runs (6 to 17 atoms): 21 to 205 s each on 4 vCPUs (AMD EPYC, Intel Xeon).", "ωB97X-D3(BJ) relaxations of a cation, with its vibrations, and its single points in four functionals and with spin–orbit coupling, in PySCF, 2 runs (15 to 17 atoms): 2,025 to 2,227 s each on 16 vCPUs (AMD EPYC, Intel Xeon).", "ωB97X-D3(BJ) relaxations of an anion, with its vibrations, and its single points in four functionals and with spin–orbit coupling, in PySCF, 2 runs (15 to 17 atoms): 3,871 to 7,849 s each on 16 vCPUs (AMD EPYC, Intel Xeon).", "ωB97X-D3(BJ) relaxations of an anion, with a single point in ωB97M-V, in PySCF, 2 runs (15 to 17 atoms): 332 to 1,160 s each on 8 vCPUs (AMD EPYC).", "ωB97X-D3(BJ) relaxations of an anion, with its vibrations, and its single points in four functionals and with spin–orbit coupling, in PySCF, 5 runs (11 to 17 atoms): 2,192 to 7,240 s each on 8 vCPUs (AMD EPYC, Intel Xeon).", "ωB97X-D3(BJ) relaxations of a neutral species, with its vibrations, and its single points in four functionals and with spin–orbit coupling, and its ions at that structure, its Hartree–Fock orbitals and its dipole in small fields, in PySCF, 2 runs (2 to 6 atoms): 21 to 127 s each on 4 vCPUs (AMD EPYC).", "ωB97X-D3(BJ) relaxations of a cation, with its vibrations, and its single points in four functionals and with spin–orbit coupling, in PySCF, 2 runs (2 to 6 atoms): 26 to 126 s each on 4 vCPUs (AMD EPYC).", "ωB97X-D3(BJ) relaxations of an anion, in PySCF, 2 runs (2 to 6 atoms): 14 to 135 s each on 4 vCPUs (AMD EPYC).", "ωB97X-D3(BJ) relaxations of a neutral species, with its vibrations, and its single points in four functionals and with spin–orbit coupling, and its ions at that structure, its Hartree–Fock orbitals and its dipole in small fields, in PySCF (11 atoms): 2,384 s on 8 vCPUs (AMD EPYC).", "ωB97X-D3(BJ) relaxations of a cation, with its vibrations, and its single points in four functionals and with spin–orbit coupling, in PySCF (11 atoms): 3,759 s on 8 vCPUs (Intel Xeon)."]}